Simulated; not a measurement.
{"formula": "C12H12N2O6", "space_group": "P-1", "property": "lattice thermal conductivity", "of": {"temperature_K": 300}, "method": {"name": "the phonons' Boltzmann equation with three-phonon, four-phonon and isotope scattering, and wave-like tunnelling between branches, on forces from r²SCAN+rVV10", "program": "The DFT code, phono3py 4.13 and FourPhonon 1.3, with our own scripts for the force constants", "known_error": "In our tests near 300 K, some in PBEsol, crystals that were too anharmonic for this method or had imaginary modes came out at 0.3 to 4 times the measured value."}, "notes": ["An element's sites are numbered in the order in which the structure lists them.", "Wavevectors q are in the reciprocal axes of the conventional cell.", "The remaining notes are on the crystal's structure and ground state.", "In a crystal of molecules, the gap in r²SCAN+rVV10 was typically 35 to 45% narrower than by G₀W₀ in our tests."], "caution": "Some of these results are doubtful; see the notes after them.", "structure": {"cell": {"a": 3.586, "b": 9.036, "c": 9.81, "alpha": 109.11, "beta": 98.96, "gamma": 100.36}, "sites": [["C", "2i", 0.0176, 0.2161, 0.2135], ["C", "2i", 0.0303, 0.5106, 0.7101], ["C", "2i", 0.0879, 0.3687, 0.3259], ["C", "2i", 0.1637, 0.81, 0.9294], ["C", "2i", 0.2909, 0.6848, 0.9647], ["C", "2i", 0.4686, 0.071, 0.5633], ["H", "2i", 0.0104, 0.6113, 0.3674], ["H", "2i", 0.1088, 0.1197, 0.2421], ["H", "2i", 0.2335, 0.3896, 0.4378], ["H", "2i", 0.2199, 0.9258, 0.0185], ["H", "2i", 0.315, 0.4475, 0.8741], ["H", "2i", 0.4437, 0.8386, 0.2236], ["O", "2i", 0.3147, 0.1726, 0.5401], ["O", "2i", 0.4, 0.9339, 0.3066], ["O", "2i", 0.4726, 0.6986, 0.0922], ["N", "2i", 0.2133, 0.539, 0.8508]], "relaxed_in": "r²SCAN+rVV10", "starting_structure": "a measured one from the Crystallography Open Database"}, "values": {"conductivity_W_per_m_K": null}, "ground_state": {"method": "r²SCAN+rVV10", "program": "dft", "energy_above_hull_meV_per_atom": 186, "magnetic_order": "none"}, "notes_on_the_results": {"notes": ["The conductivity isn't settled, since the calculation gives its phonons a mean width of 21.2% of their frequencies, counting none as over 100%, which is too wide for the method, whose limit is 8%. That width may be the method's error, since the crystal has stiff bonds, with phonons up to 3238 cm⁻¹, and where such bonds swing, as in a molecular ion, this method can overstate four-phonon scattering. Without four-phonon scattering, whose calculated rates are unsure once they are so high, the mean width would be 3.2%. The fitted force constants give no imaginary phonon.", "Much of the heat would pass by tunnelling between modes, which this method overestimates in a crystal of weakly bound layers, chains or molecules. The solution itself came to 1.61 W/(m K), as a mean over directions. That and the figures below may be far off, and count as no values. In our tests, crystals that were too anharmonic mostly came out at 0.4 to 0.9 times their measured conductivities, but CuI at 4 times. The force constants were fitted to the forces in 142 randomly displaced supercells, with Born charges found by perturbation theory with r²SCAN.", "By direction, the solution came to 0.71 W/(m K) along a, 1.98 along b and 1.82 along c, and its principal values are 0.33, 1.86 and 2.65. The lowest lies 28° from the normal to b and c. The lowest isn't settled, since much of it is tunnelling between modes, which this method overestimates across weakly bound layers or chains. The middle principal value, 1.86, may be too high, since 80% of it is tunnelling between modes, which this method overestimates across weakly bound chains or molecules.", "The heat capacity is 1.73 MJ/(m³ K). In displacements as large as classical thermal motion's, the cubic forces are 13% of the harmonic ones. The strongest bonds set that figure, which says little of a loosely held atom. Over all the modes, most of which carry little heat, the phonons' widths are on average 21.2% of their frequencies, and would be 3.2% without four-phonon scattering. Four-phonon collisions make 38% of the scattering of those that carry the heat.", "Half of the heat is carried by phonons below 41 cm⁻¹, and nine tenths below 171, in a spectrum that reaches 3238 and whose widest gap runs from 1741 to 2550. Half is carried by free paths of over 3.4 nm, in modes that hold 1.1% of the heat capacity. Half is carried by phonons that are faster than 2.4 km/s, and half by those that live longer than 1.6 ps. These medians follow whichever modes still carry the heat, so more scattering can raise them.", "By frequency, in steps of 25 cm⁻¹ from zero, the shares of the heat are 16, 49, 15, 2, 4, 3, 1, 4, 1 and 1%, with 5% above 250. By branch, counted from the lowest at each wavevector, the first 6 carry 30, 27, 17, 3, 2 and 1%, and the other 90 together 19%.", "These are the 8 modes with the largest shares of the heat on this mesh of 165 wavevectors, each with its number of equivalent wavevectors, its frequency, speed and lifetime, and their joint share: branch 3 at q = (0, 1/5, 0), ×2, 38 cm⁻¹, 4.7 km/s, 3.7 ps, 5.3%; branch 1 at q = (1/11, 0, 0), ×2, 16 cm⁻¹, 3.2 km/s, 6.2 ps, 4.8%; branch 2 at q = (0, 1/5, 0), ×2, 26 cm⁻¹, 3.6 km/s, 5.2 ps, 4.6%; branch 2 at q = (1/11, −1/5, 0), ×2, 29 cm⁻¹, 3.3 km/s, 5.3 ps, 4.3%; branch 2 at q = (1/11, 0, 0), ×2, 20 cm⁻¹, 3.7 km/s, 3.3 ps, 3.4%; branch 3 at q = (1/11, 0, 0), ×2, 29 cm⁻¹, 3.2 km/s, 4.5 ps, 3.3%; branch 1 at q = (0, 1/5, 0), ×2, 11 cm⁻¹, 2.6 km/s, 6.3 ps, 3.0%; branch 1 at q = (1/11, 1/5, 0), ×2, 20 cm⁻¹, 2.9 km/s, 3.4 ps, 1.7%. The modes nearest Γ also stand for the longer waves that the mesh misses, so their shares, and those of the lowest frequencies, depend on the mesh. The four-phonon rates are sampled at random, so the lifetime and share of a mode that is scattered mostly that way can be far off.", "It would be 30% higher without four-phonon scattering, the same with one isotope of each element, and the same by relaxation times, which treat every collision as resisting the flow. Tunnelling between modes gives 77% of it, or 1.2 W/(m K), which is left out of the shares of the heat above. Our own correction for the longest sound waves, which phono3py's mesh samples poorly, gives 3% of the conductivity. In grains of 100 nm, whose walls scatter every phonon, it is 1.59 W/(m K), or 99% as much. That includes 1.2 W/(m K) of tunnelling, which was calculated again with the walls' scattering added to the modes' widths. Of the heat in those grains, tunnelling aside, half is carried below 43 cm⁻¹ and nine tenths below 179, and the lowest three branches carry 72%. Tunnelling isn't calculated again for the mean values without four-phonon scattering and with one isotope of each element, but is held at 1.2 W/(m K).", "By the fitted force constants, the lowest optical mode at Γ is 61 cm⁻¹, with 56% of its kinetic energy on O (30% on O1 and 14% on O2) and 39% on C (17% on C6); and the lowest mode of the waves that double the cell, at q = (0, 0, 1/2), is 20 cm⁻¹, with 49% of its kinetic energy on C (15% on C3 and 15% on C2) and 39% on O (20% on O1 and 16% on O2). Under 40 cm⁻¹ the fit can be off by tens of cm⁻¹, and can hide a weak instability. A mode can be low because its atoms are heavy, so these shares needn't show which atom is held most loosely.", "At 300 K its phonons are strongly damped. Heat then also shifts their frequencies, which is left out, and can change the value by a third or more. The widths and the four-phonon share may be too high, and the conductivity too low, since the crystal has stiff bonds, with phonons up to 3238 cm⁻¹, and where such bonds swing, as in a molecular ion, this method can overstate four-phonon scattering. Hydrogen's zero-point motion is large, and its effect on the force constants is left out. In our test, r²SCAN gave LiH 1.5 times its measured conductivity, and NaH 3 times a pressed pellet's.", "In its harmonic spectrum, by frozen waves, a mode at Γ or on the zone's boundary is too soft, beside the calculation's noise, to be sure of its frequency or that it's real.", "The remaining notes are on the crystal's structure and ground state.", "Its volume ends 8% smaller than in the measured structure from which it began. The calculation leaves out thermal and zero-point expansion."]}, "run_times": {"this_property": ["Drawing of randomly displaced supercells: 7 s on 4 vCPUs (AMD EPYC).", "r²SCAN+rVV10 single point, 146 runs: from 4 s (96 atoms, 2×2×2 k-mesh) to 29 s (160 atoms, 2 k-points) on 16 vCPUs, summing to 21 min.", "r²SCAN DFPT permittivity and Born charges with their ground state (32 atoms, 60 k-points, further k-points of its own for the field's response): 10 s on 16 vCPUs (AMD EPYC).", "phono3py and FourPhonon, phonon Boltzmann transport with three-phonon scattering and randomly sampled four-phonon processes, after a fit of force constants to given forces (32 atoms, 165 three-phonon q-points): 32 min on 32 vCPUs (AMD EPYC).", "Together these used 23 vCPU-hours."]}}